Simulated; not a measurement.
{"reaction": "[GaCl2(OtBu)]2 → 2 GaCl2(OtBu)", "what": "Splitting the dimer of (tert-butoxo)dichlorogallium, in the gas", "ligands": {"OtBu": "tert-butoxo"}, "about": "Each species is calculated as one uncharged molecule in vacuum, in its lowest form found, whatever its form in a real solid, liquid or vapour. Molecules are chosen to fill series, and some have never been made.", "series": ["Splitting the dimer of MCl2(OtBu), in the gas", "Splitting the dimer of Ga(OtBu)Z2, in the gas", "Splitting the dimer of GaCl2Z, in the gas"], "method": {"program": "The DFT code, in Gaussian basis sets, with all electrons and scalar relativity (X2C).", "structures": "Shapes, conformers and spins were searched with the learned potential OrbMol-v2. The lowest few of each spin were then relaxed in PBE0-D3(BJ), which also gave the harmonic vibrations. That used x2c-TZVPPall on C and H, and the energies' basis on other atoms.", "energies": "Single points on those structures, each with a search for lower electronic states, in x2c-TZVPPall (quadruple zeta from K on) with added diffuse functions, and with no counterpoise correction. Open shells are unrestricted, and so is a singlet where that lowers it. Each species has the spin that is lowest in ωB97M-V, which is the main method. ωB97M(2) is a double hybrid.", "CCSD(T)": "On restricted Hartree–Fock orbitals, in x2c-TZVPPall, plus MP2's change on going to x2c-QZVPPall with added diffuse functions. Hf to Hg instead have cc-pwCVTZ-PP and cc-pwCVQZ-PP, with core potentials. The valence is correlated, with any shells just under it, and the rest is frozen. It isn't extrapolated to a complete basis.", "thermal_terms": "An ideal gas at 1 bar, of rigid rotors with PBE0-D3(BJ)'s unscaled harmonic vibrations. The entropy of modes under about 100 cm⁻¹ is damped by Grimme's formula. Only one conformer counts, so entropies and free energies of floppy molecules are rough. All the methods share these terms, and the spin–orbit shift.", "charges_and_bond_orders": "Intrinsic charges and spin populations come from the DFT code's own form of intrinsic atomic orbitals, and bond orders are Wiberg–Mayer indices in similar orbitals.", "spin_orbit_coupling": "Only degenerate radicals' first-order lowering is counted, from their PBE0 orbitals, or for a free atom from the DFT code's built-in PBE atom."}, "check_against_measurements": "This reaction counts as unchecked, as the check had too few cases like it. On 20 measured enthalpies of splitting dimers (halides of Li, Na, K, Al, Ga, In, Sn and Fe, and Al2Me6), ωB97M-V is off by a mean of 5 kJ/mol (3.1%), and passes the marks that were set beforehand.", "check_of_the_search": "Of 139 random reactions that were searched again, with 2.5 times the effort and other random starts, 0 of 263 species and 2 of 32 saddles came out over 4 kJ/mol lower. The largest fall in a barrier was 41 kJ/mol (13%). The reaction enthalpies moved by a mean of 0.1 kJ/mol (0.04%). That leaves out 1 whose repeat hadn't ended.", "products_less_reactants": {"enthalpy_at_298_K_kJ_per_mol": {"ωB97M-V": 249.9, "PBE0-D3(BJ)": 240.1, "r²SCAN-D4": 241.1, "ωB97M(2)": 247.4, "CCSD(T)": 251.2}, "agreement": "The 5 values agree on its sign. They span 11 kJ/mol, or 4% of ωB97M-V's.", "its_parts_kJ_per_mol": {"ωB97M-V electronic energy": 257.1, "spin–orbit shift": 0.0, "PBE0-D3(BJ) zero-point energy": -7.0, "heating to 298 K": -0.1}, "PBE0-D3(BJ)_entropy_at_298_K_J_per_mol_K": 220, "ωB97M-V_Gibbs_energy_at_1_bar_kJ_per_mol": {"298 K": 184, "500 K": 138, "700 K": 92}, "D3(BJ)_dispersion's_part_of_PBE0's_value_kJ_per_mol": 40.3}, "ceilings_on_the_rate": {"method": "A rough ceiling, as no path was searched: the equilibrium constant, times the rate at which the two products would rejoin if every collision of hard spheres 5 Å across did so, and at most kT/h. A barrier to rejoining, a change of spin or the need to line up makes the real rate lower, perhaps by powers of ten. It's the forward rate alone, in the high-pressure limit, so a small molecule at a reactor's pressure can be far slower, and a surface far faster. The rates aren't checked against measurements, and an error of 10 kJ/mol changes one 8-fold at 300 °C. The methods share their entropies, whose error can be tenfold too, and isn't in the spread.", "200 °C": {"log10_of_the_rate_per_s": {"ωB97M-V": -6.6, "PBE0-D3(BJ)": -5.5, "r²SCAN-D4": -5.7, "ωB97M(2)": -6.4, "CCSD(T)": -6.8}, "spread_across_methods_in_powers_of_ten": 1.2, "in_ωB97M-V": {"set_by": "the products' parting", "ΔH_kJ_per_mol": 247, "log10_of_the_prefactor_of_exp(−ΔH/RT)_per_s": 20.7}}, "300 °C": {"log10_of_the_rate_per_s": {"ωB97M-V": -1.8, "PBE0-D3(BJ)": -0.9, "r²SCAN-D4": -1.0, "ωB97M(2)": -1.6, "CCSD(T)": -1.9}, "spread_across_methods_in_powers_of_ten": 1.0, "in_ωB97M-V": {"set_by": "the products' parting", "ΔH_kJ_per_mol": 246, "log10_of_the_prefactor_of_exp(−ΔH/RT)_per_s": 20.6}}, "400 °C": {"log10_of_the_rate_per_s": {"ωB97M-V": 1.6, "PBE0-D3(BJ)": 2.3, "r²SCAN-D4": 2.2, "ωB97M(2)": 1.7, "CCSD(T)": 1.5}, "spread_across_methods_in_powers_of_ten": 0.9, "in_ωB97M-V": {"set_by": "the products' parting", "ΔH_kJ_per_mol": 244, "log10_of_the_prefactor_of_exp(−ΔH/RT)_per_s": 20.5}}}, "species": [{"species": "[GaCl2(OtBu)]2", "name": "(tert-butoxo)dichlorogallium dimer", "formula": "C8H18Cl4Ga2O2", "spin": "singlet", "starts_relaxed": {"by the learned potential": 64, "by DFT, until clearly higher": 2}, "in_PBE0-D3(BJ)": {"bonds_to_the_centre": [{"ligand": "Cl", "count": 4, "distances_Å": {"Ga–Cl": 2.133}, "bond_order": 0.92, "relaxed_force_constant_N_per_m": 238, "ligand's_intrinsic_charge_e": -0.33}, {"ligand": "OtBu", "count": 2, "binds": "bridging", "distances_Å": {"Ga–O": [1.898, 1.899]}, "sum_of_those_bonds'_orders": 1.03, "ligand's_intrinsic_charge_e": -0.26}], "angles_degrees": {"Cl–Ga–Cl": [117], "Cl–Ga–O": [113, 114], "O–Ga–O": [80]}, "distance_between_the_centres_Å": 2.9, "bond_order_between_the_centres": 0.03, "centre's_charge_e": {"intrinsic": 0.91, "Bader": 1.79}, "dipole_moment_D": 0.02, "highest_filled_level_eV": -8.82, "orbital_gap_eV": 7.7, "zero_point_energy_kJ_per_mol": 681.6, "entropy_at_298_K_J_per_mol_K": 656, "strongest_harmonic_infrared_bands_[cm⁻¹,km/mol]": [[439, 143], [668, 207], [922, 398], [1199, 203], [1403, 91]], "atoms_Å": "Ga 0.000 0.000 0.000; Cl -1.733 0.754 0.988; Cl 0.756 -1.876 0.676; C -2.257 0.693 -2.801; C -1.116 -0.306 -2.809; C -1.567 -1.667 -2.318; C -0.473 -0.402 -4.178; O -0.084 0.157 -1.890; H -2.686 0.782 -1.803; H -1.912 1.677 -3.119; H -3.041 0.365 -3.485; H -0.728 -2.362 -2.272; H -2.018 -1.595 -1.325; H -2.322 -2.074 -2.991; H -0.137 0.580 -4.524; H 0.382 -1.079 -4.161; H -1.198 -0.773 -4.904; Ga 1.272 1.457 -2.161; Cl 3.006 0.700 -3.145; Cl 0.516 3.333 -2.838; C 3.524 0.772 0.654; C 2.382 1.771 0.649; C 2.835 3.128 0.147; C 1.735 1.880 2.016; O 1.355 1.302 -0.270; H 3.954 0.672 -0.343; H 3.178 -0.209 0.983; H 4.307 1.108 1.336; H 1.997 3.822 0.091; H 3.292 3.046 -0.843; H 3.587 3.541 0.820; H 1.398 0.902 2.369; H 0.880 2.557 1.989; H 2.458 2.258 2.740"}}, {"species": "GaCl2(OtBu)", "name": "(tert-butoxo)dichlorogallium", "formula": "C4H9Cl2GaO", "spin": "singlet", "starts_relaxed": {"by the learned potential": 32, "by DFT, until clearly higher": 1}, "in_PBE0-D3(BJ)": {"bonds_to_the_centre": [{"ligand": "Cl", "count": 1, "distances_Å": {"Ga–Cl": 2.107}, "bond_order": 1.01, "relaxed_force_constant_N_per_m": 265, "ligand's_intrinsic_charge_e": -0.29}, {"ligand": "Cl", "count": 1, "distances_Å": {"Ga–Cl": 2.12}, "bond_order": 0.95, "relaxed_force_constant_N_per_m": 248, "ligand's_intrinsic_charge_e": -0.31}, {"ligand": "OtBu", "count": 1, "distances_Å": {"Ga–O": 1.748}, "bond_order": 0.9, "relaxed_force_constant_N_per_m": 405, "ligand's_intrinsic_charge_e": -0.36}], "angles_degrees": {"Cl–Ga–Cl": [118], "Cl–Ga–O": [116, 126]}, "centre's_charge_e": {"intrinsic": 0.96, "Bader": 1.71}, "dipole_moment_D": 2.4, "highest_filled_level_eV": -8.42, "orbital_gap_eV": 6.89, "zero_point_energy_kJ_per_mol": 337.3, "entropy_at_298_K_J_per_mol_K": 438, "strongest_harmonic_infrared_bands_[cm⁻¹,km/mol]": [[452, 95], [998, 179], [1214, 137], [1393, 46], [3140, 65]], "atoms_Å": "Ga 0.000 0.000 0.000; Cl -1.226 1.706 0.159; Cl 1.784 0.165 -1.134; C 0.217 -3.278 -0.538; C 0.089 -2.713 0.869; C 1.452 -2.572 1.527; C -0.824 -3.587 1.713; O -0.562 -1.436 0.823; H 0.646 -4.281 -0.514; H -0.765 -3.336 -1.010; H 0.868 -2.653 -1.153; H 1.346 -2.129 2.519; H 2.113 -1.942 0.927; H 1.932 -3.546 1.637; H -0.939 -3.159 2.710; H -1.810 -3.657 1.253; H -0.411 -4.593 1.810"}}], "notes_on_the_results": {"remarks": ["The dimer is bridged by 2 OtBu."]}, "run_times": ["search over shapes, conformers and spins, with the learned potential OrbMol-v2, 2 runs (17 to 34 atoms): 85 to 439 s each on 4 vCPUs (AMD EPYC).", "PBE0-D3(BJ) relaxations and vibrations, in the DFT code (34 atoms): 950 s on 16 vCPUs (AMD EPYC).", "single points in four functionals, with PBE0's charges and bond orders, in the DFT code (34 atoms): 464 s on 16 vCPUs (Intel Xeon).", "PBE0-D3(BJ) relaxations and vibrations, in the DFT code (17 atoms): 157 s on 8 vCPUs (AMD EPYC).", "single points in four functionals, with PBE0's charges and bond orders, in the DFT code (17 atoms): 133 s on 8 vCPUs (AMD EPYC).", "CCSD(T) in a triple-zeta basis, and MP2 in a quadruple-zeta one, in the DFT code (34 atoms): 120 s on one H200.", "CCSD(T) in a triple-zeta basis, and MP2 in a quadruple-zeta one, in the DFT code (17 atoms): 439 s on 16 vCPUs (AMD EPYC)."]}